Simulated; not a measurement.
{"material": "amorphous SiO₂/largely crystalline HfO₂ with an oxide layer of Ca, at 3.6×10¹⁴ cations/cm²", "family": "thinner and thicker dipole layers between amorphous silica and largely crystalline hafnia", "design": {"dopant": "Ca", "codopant": null, "share": 50, "cations": 4}, "added_cations_1e14_per_cm2": {"Ca": 3.63}, "method": "Learned potentials made this structure. NEP89 quenched the two films, and PET-MAD relaxed them, and then, with every mass set to 25 u, melted the middle of the stack at 5000 K, held it at 3200 K for 4.5 ps, cooled it to 1400 K in 9 ps and then to 100 K, and relaxed it. r²SCAN at 500 eV (PAW, Γ point, dipole correction) then relaxed it for up to 12 steps, towards 0.12 eV/Å. Atoms tagged 0 stayed where the potentials put them, and those tagged 2 moved as one body. The undoped stacks' and crystalline oxides' values were calculated beforehand in the DFT code, with the same PAW files. A threshold shift is the vacuum step of a blank, which is the same stack with a layer of HfO₂, less this stack's. The blank's layer has as many cations as this one. What HSE06 adds to the blank is taken from a blank with eight. No cell was tested for whether bonds still join the silica to the hafnia.", "check_against_measurements": "At this dose the method failed its check. With La, Al and Y, mean shifts from the blank were 0.165 V off, where predicting no shift gives 0.166, though the three came out in the measured order. From the stack with no layer, which wasn't the check's zero, they were 0.05 V off. The measured values were interpolated or scaled from other doses, and the other elements and quantities are unchecked at this one. No measured shift was compared for Ca.", "limits": "There is no silicon channel, gate metal or fixed charge, and the layer was put at the interface by hand. The potentials have no explicit long-range electrostatics. PET-MAD's energies favour large dipoles more than r²SCAN's do, so it probably exaggerates differences between layers. The slab's free faces can set its gap. The melt's height is fixed by an assumed volume for each oxide, which the added thickness mostly repeats.", "note": "This is one small glass. Its step scatters from glass to glass by 0.6 to 1.2 V, depending on the layer, so only the mean of many is a prediction. A state's shares are as the DFT code divides it among the atoms, and another division would give other shares.", "zero_of_the_shifts": "The blank only adds HfO₂ to HfO₂, which should shift nothing, yet its vacuum step lies 0.21 ± 0.05 V from that of the stack with no layer, for an unknown cause. So the zero of these shifts is unsure by about that much, and those from the blank were mostly more negative than the measured ones.", "threshold_shift_of_all_cells_V": {"mean": -0.455, "standard_error": 0.08, "cells": 128, "mean_from_the_stack_with_no_layer": -0.241}, "r2SCAN": {"vacuum_step_hafnia_less_silica_eV": -1.877, "slab_gap_eV": 3.647, "highest_filled_state_shares": {"O": 0.95, "Si": 0.04, "Hf": 0.01, "Ca": 0.01}, "lowest_empty_state_shares": {"O": 0.39, "Si": 0.0, "Hf": 0.61, "Ca": 0.0}, "threshold_shift_V": 1.213, "largest_force_left_eV_per_angstrom": 0.065, "dopants": {"Ca": {"effective_coordination_number": 5.2, "oxygen_bond_angstrom": 2.358, "share_of_its_oxygens_on_Si": 0.74, "share_of_its_oxygens_on_Hf": 0.42}}, "Si_O_Si_bridges": 43, "oxygens_on_one_Si": 11, "O_O_bonds": 0}, "structure_from_the_learned_potentials": {"cell_angstrom": [10.5, 10.5, 28.0], "elements": "O O O O O O O O O Si O O Si Si O Si Si Si O O O O O O O Si O O O O O Si O O O O O O O O O O Si Si Si O Si O O O Si O O O Si Si O O Si Si Si O Si O Si Si O O Si O Si Si O Hf O O Hf Hf Hf O O Hf Hf O O O O Hf O O O O Hf Hf Hf Hf Hf O O O O Hf Hf O O O Hf O Hf O O O Hf Hf O O Hf O O Hf O Hf O O O Hf Hf O O O O O O Hf O O O O O O O O O O O O Ca O Ca Ca O Ca", "tags": "01101110110101000101001000100111001000011100110111111101000100000100111121112212122111121122111111222112222212221121222222121221111122122212111111111111", "positions_angstrom": [[2.528, 2.356, 7.995], [3.814, 9.147, 9.289], [9.241, 3.172, 11.173], [9.384, 2.866, 5.722], [0.37, 2.612, 13.079], [10.25, 5.129, 12.638], [9.742, 0.921, 10.676], [5.701, 1.542, 8.381], [3.893, 1.703, 10.21], [2.325, 8.6, 9.772], [9.777, 0.232, 5.992], [2.369, 7.901, 11.167], [1.121, 2.605, 8.769], [9.594, 1.819, 12.157], [4.651, 5.591, 5.453], [5.046, 5.304, 8.607], [5.757, 1.38, 6.768], [10.159, 10.055, 9.912], [10.267, 6.33, 7.808], [5.678, 2.582, 13.253], [6.161, 8.542, 8.11], [0.676, 4.146, 8.613], [5.177, 10.369, 12.716], [8.3, 8.687, 6.441], [2.06, 7.514, 8.593], [2.782, 2.344, 6.377], [2.327, 0.658, 12.205], [6.246, 7.569, 5.667], [6.214, 5.723, 7.575], [9.619, 8.917, 11.007], [1.249, 9.84, 9.655], [9.082, 4.712, 11.518], [2.756, 3.814, 5.689], [6.211, 10.37, 6.293], [6.32, 1.366, 10.755], [10.495, 1.789, 7.928], [9.468, 9.701, 8.447], [2.093, 6.323, 6.284], [4.251, 1.66, 6.155], [6.052, 8.978, 10.616], [1.435, 2.359, 10.324], [10.435, 5.776, 18.75], [6.706, 8.83, 6.613], [8.045, 3.649, 6.309], [6.228, 10.421, 11.521], [3.587, 2.252, 14.588], [3.29, 5.213, 6.271], [8.812, 8.074, 13.274], [8.312, 2.18, 13.184], [5.022, 6.678, 9.562], [4.191, 3.311, 13.46], [5.41, 3.919, 9.512], [6.704, 1.299, 15.156], [7.795, 5.438, 12.144], [1.117, 7.121, 7.322], [7.094, 2.516, 14.155], [1.428, 1.684, 5.728], [7.371, 4.934, 5.481], [9.78, 4.975, 8.574], [2.69, 1.887, 11.278], [6.162, 5.963, 5.97], [6.855, 2.518, 6.332], [9.676, 9.382, 6.876], [8.59, 4.231, 7.749], [10.389, 1.69, 6.296], [5.179, 8.327, 9.373], [3.717, 4.89, 7.802], [0.492, 8.458, 6.631], [9.089, 9.466, 12.54], [9.255, 5.49, 10.046], [5.323, 2.25, 9.76], [0.493, 4.132, 13.712], [3.497, 9.113, 22.547], [3.29, 5.531, 15.401], [0.001, 0.231, 18.868], [5.135, 5.504, 16.674], [1.748, 2.713, 22.117], [1.748, 7.962, 22.115], [10.23, 4.459, 17.088], [6.999, 6.672, 22.484], [4.502, 4.772, 14.025], [3.497, 5.298, 21.016], [5.248, 7.961, 22.116], [3.307, 9.973, 14.541], [7.235, 3.903, 15.01], [5.612, 2.705, 17.566], [8.517, 3.259, 17.683], [0.001, 0.048, 21.016], [3.133, 7.408, 15.087], [1.678, 5.404, 16.814], [10.495, 3.863, 22.54], [5.246, 9.428, 20.727], [1.642, 1.286, 18.415], [5.309, 0.907, 18.155], [5.184, 6.652, 18.401], [10.436, 9.536, 16.6], [6.773, 4.217, 16.978], [6.7, 7.916, 18.4], [10.498, 6.674, 22.483], [3.499, 1.423, 22.489], [1.748, 4.177, 20.725], [4.877, 0.684, 14.511], [2.963, 9.106, 16.306], [8.75, 9.432, 20.723], [1.75, 1.45, 20.535], [8.751, 6.703, 20.529], [8.748, 2.711, 22.11], [10.499, 9.115, 22.541], [8.816, 1.392, 18.262], [6.995, 3.862, 22.536], [5.244, 1.449, 20.529], [6.999, 1.422, 22.48], [8.393, 6.934, 18.363], [1.889, 6.67, 18.392], [5.248, 6.7, 20.532], [7.661, 10.118, 12.157], [5.246, 2.712, 22.11], [8.747, 4.18, 20.722], [8.753, 1.452, 20.527], [10.497, 5.297, 21.015], [1.75, 6.699, 20.532], [6.998, 0.045, 21.014], [9.319, 0.692, 16.545], [3.498, 3.864, 22.543], [8.465, 5.65, 16.749], [6.997, 5.297, 21.015], [3.498, 0.046, 21.021], [9.135, 8.223, 17.148], [9.962, 0.252, 13.038], [1.354, 8.431, 17.614], [3.481, 5.537, 18.977], [3.475, 0.494, 18.903], [1.751, 9.426, 20.723], [8.749, 7.964, 22.112], [4.748, 10.361, 16.546], [3.498, 6.672, 22.487], [10.498, 1.422, 22.487], [5.245, 4.178, 20.721], [3.708, 7.819, 17.774], [6.998, 9.113, 22.54], [7.131, 0.394, 18.796], [1.786, 0.376, 16.684], [10.104, 4.256, 15.09], [6.895, 5.338, 18.824], [3.274, 3.191, 12.138], [0.888, 9.136, 14.97], [7.844, 7.367, 11.044], [1.934, 4.651, 14.152], [2.275, 8.624, 13.127], [1.476, 0.933, 14.263], [0.608, 2.866, 17.95], [8.489, 5.993, 14.284]]}, "structure_after_r2SCAN": {"cell_angstrom": [10.5, 10.5, 28.0], "elements": "O O O O O O O O O Si O O Si Si O Si Si Si O O O O O O O Si O O O O O Si O O O O O O O O O O Si Si Si O Si O O O Si O O O Si Si O O Si Si Si O Si O Si Si O O Si O Si Si O Hf O O Hf Hf Hf O O Hf Hf O O O O Hf O O O O Hf Hf Hf Hf Hf O O O O Hf Hf O O O Hf O Hf O O O Hf Hf O O Hf O O Hf O Hf O O O Hf Hf O O O O O O Hf O O O O O O O O O O O O Ca O Ca Ca O Ca", "tags": "01101110110101000101001000100111001000011100110111111101000100000100111121112212122111121122111111222112222212221121222222121221111122122212111111111111", "positions_angstrom": [[2.528, 2.356, 7.995], [3.799, 9.192, 9.176], [9.106, 3.167, 11.144], [9.384, 2.866, 5.722], [0.225, 2.598, 13.04], [10.149, 5.126, 12.58], [9.676, 0.912, 10.65], [5.701, 1.542, 8.381], [3.88, 1.735, 10.215], [2.342, 8.637, 9.727], [9.777, 0.232, 5.992], [2.468, 7.95, 11.12], [1.121, 2.605, 8.769], [9.468, 1.804, 12.113], [4.651, 5.591, 5.453], [5.046, 5.304, 8.607], [5.757, 1.38, 6.768], [10.153, 10.054, 9.904], [10.267, 6.33, 7.808], [5.525, 2.574, 13.185], [6.161, 8.542, 8.11], [0.676, 4.146, 8.613], [5.145, 10.328, 12.698], [8.3, 8.687, 6.441], [2.06, 7.514, 8.593], [2.782, 2.344, 6.377], [2.301, 0.667, 12.184], [6.246, 7.569, 5.667], [6.214, 5.723, 7.575], [9.654, 8.896, 11.003], [1.244, 9.861, 9.642], [8.98, 4.714, 11.466], [2.756, 3.814, 5.689], [6.211, 10.37, 6.293], [6.297, 1.341, 10.751], [10.495, 1.789, 7.928], [9.468, 9.701, 8.447], [2.093, 6.323, 6.284], [4.251, 1.66, 6.155], [5.971, 8.963, 10.594], [1.381, 2.336, 10.318], [10.177, 5.75, 18.667], [6.706, 8.83, 6.613], [8.045, 3.649, 6.309], [6.177, 10.39, 11.49], [3.458, 2.258, 14.558], [3.29, 5.213, 6.271], [8.792, 8.043, 13.253], [8.154, 2.11, 13.119], [4.988, 6.687, 9.54], [4.058, 3.319, 13.427], [5.42, 3.922, 9.511], [6.536, 1.258, 15.09], [7.697, 5.463, 12.071], [1.117, 7.121, 7.322], [6.937, 2.465, 14.082], [1.428, 1.684, 5.728], [7.371, 4.934, 5.481], [9.78, 4.975, 8.574], [2.65, 1.895, 11.254], [6.162, 5.963, 5.97], [6.855, 2.518, 6.332], [9.676, 9.382, 6.876], [8.59, 4.231, 7.749], [10.389, 1.69, 6.296], [5.134, 8.33, 9.331], [3.717, 4.89, 7.802], [0.492, 8.458, 6.631], [9.052, 9.432, 12.511], [9.219, 5.502, 10.022], [5.319, 2.251, 9.757], [0.342, 4.112, 13.665], [3.222, 9.106, 22.445], [3.11, 5.517, 15.359], [-0.265, 0.222, 18.769], [4.911, 5.447, 16.6], [1.473, 2.705, 22.014], [1.473, 7.954, 22.012], [10.005, 4.442, 17.003], [6.724, 6.665, 22.381], [4.346, 4.787, 13.985], [3.222, 5.29, 20.914], [4.973, 7.953, 22.013], [3.135, 9.939, 14.453], [7.062, 3.857, 14.933], [5.393, 2.664, 17.463], [8.298, 3.232, 17.597], [-0.274, 0.04, 20.914], [2.946, 7.378, 14.996], [1.43, 5.42, 16.724], [10.22, 3.856, 22.438], [4.972, 9.42, 20.625], [1.385, 1.263, 18.308], [5.048, 0.884, 18.082], [4.936, 6.608, 18.302], [10.212, 9.504, 16.501], [6.561, 4.172, 16.877], [6.451, 7.869, 18.253], [10.224, 6.666, 22.381], [3.224, 1.416, 22.387], [1.473, 4.169, 20.623], [4.706, 0.649, 14.445], [2.738, 9.086, 16.21], [8.475, 9.424, 20.621], [1.475, 1.443, 20.433], [8.476, 6.695, 20.427], [8.473, 2.703, 22.007], [10.224, 9.107, 22.438], [8.549, 1.352, 18.154], [6.72, 3.854, 22.434], [4.97, 1.441, 20.427], [6.724, 1.414, 22.378], [8.144, 6.899, 18.258], [1.632, 6.67, 18.293], [4.973, 6.692, 20.429], [7.619, 10.015, 12.068], [4.971, 2.704, 22.008], [8.472, 4.172, 20.62], [8.478, 1.444, 20.425], [10.222, 5.289, 20.912], [1.475, 6.691, 20.429], [6.723, 0.038, 20.912], [9.056, 0.636, 16.458], [3.223, 3.857, 22.44], [8.228, 5.62, 16.654], [6.722, 5.289, 20.912], [3.223, 0.039, 20.918], [8.947, 8.158, 17.054], [9.869, 0.246, 13.014], [1.136, 8.465, 17.566], [3.211, 5.512, 18.88], [3.208, 0.458, 18.809], [1.476, 9.418, 20.621], [8.474, 7.956, 22.009], [4.52, 10.34, 16.475], [3.223, 6.664, 22.384], [10.223, 1.415, 22.384], [4.97, 4.171, 20.618], [3.459, 7.752, 17.649], [6.723, 9.105, 22.438], [6.866, 0.361, 18.704], [1.55, 0.379, 16.575], [9.909, 4.25, 15.007], [6.644, 5.3, 18.729], [3.144, 3.223, 12.109], [0.737, 9.082, 14.922], [7.795, 7.392, 10.966], [1.781, 4.592, 14.128], [2.113, 8.535, 13.08], [1.347, 0.92, 14.181], [0.395, 2.857, 17.832], [8.336, 5.983, 14.224]]}, "run_times": ["melt and quench of 2 cells with the learned potential PET-MAD, 64 runs (152 atoms): 1,801 to 5,402 s each on 4 vCPUs (AMD EPYC, Intel Xeon).", "r²SCAN relaxation, 128 runs (152 atoms): 85 to 883 s each on 16 vCPUs (AMD EPYC, Intel Xeon).", "HSE06 single point, 4 runs (152 atoms): 352 to 643 s each on 16 vCPUs (AMD EPYC, Intel Xeon)."]}